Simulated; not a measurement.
{"formula": "Sr2PdAlO6", "space_group": "R-3m", "property": "Bader charges", "method": {"name": "r²SCAN, with Bader's analysis of the density", "program": "our DFT code", "known_error": "In our tests on over 100 crystals, our DFT code's and VASP's mean charges of an element differed by 0.01 e in the median, and by about 0.3 e at most, in perchlorates, where our DFT code's match a calculation with all the electrons."}, "notes": ["A Bader charge is not an oxidation state: in a salt it's usually smaller, and in an alloy it also counts how the atoms share the space.", "Our own script averages the atoms' charges, and gives any maximum of the density on a bond between two like atoms of a non-metal or metalloid to those atoms.", "Electrons between the atoms, as in an electride, count as an atom's unless the density has a maximum there.", "The remaining notes are on the crystal's structure and ground state.", "Without a U, r²SCAN can turn an insulating oxide or halide with moments into a metal.", "r²SCAN can give a metal moments that are too large, or that the real one lacks, and can choose the wrong order."], "caution": "The crystal's structure or ground state is in some doubt; see the notes after the results.", "values": {"mean_charges_e": {"Sr": 1.66, "Pd": 1.54, "Al": 2.59, "O": -1.24}, "mean_basin_volumes_Å3": {"Sr": 16.1, "Pd": 10.1, "Al": 3.1, "O": 12.7}}, "structure": {"cell": {"a": 5.512, "c": 27.669}, "sites": [["Sr", "6c", 0, 0, 0.1262], ["Sr", "6c", 0, 0, 0.2847], ["Pd", "6c", 0, 0, 0.4097], ["Al", "3a", 0, 0, 0], ["Al", "3b", 0, 0, 0.5], ["O", "18h", 0.1555, 0.8445, 0.457], ["O", "18h", 0.1599, 0.8401, 0.0387]], "relaxed_in": "r²SCAN", "starting_structure": "a calculated one from the Alexandria database"}, "ground_state": {"method": "r²SCAN", "program": "our DFT code", "energy_above_hull_meV_per_atom": 73, "magnetic_order": "ferromagnetic", "kind_of_order_is_decided_in_this_method": false}, "notes_on_the_results": {"notes": ["The remaining notes are on the crystal's structure and ground state.", "The magnetic order is undecided, since the lowest states are too close to rank with confidence.", "The Pd ions lie on a symmetry axis and, by a rough count from the net moment, may have their d level partly filled. Uniform strains that split it led to no clearly lower state, but no run started from a Jahn–Teller distortion that alternates from ion to ion. So r²SCAN could have missed a gap that needs such a distortion, or an order of the orbitals or charges."]}, "run_times": {"this_property": ["Our DFT code, r²SCAN single point with Bader charges (20 atoms, 392 k-points, spin-polarised): 24 s on 16 vCPUs (AMD EPYC)."]}}